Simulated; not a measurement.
{"formula": "C17H12Cl2FeO", "space_group": "P-1", "property": "relaxed structure and formation energy", "method": {"name": "r²SCAN+rVV10", "program": "dft", "known_error": "On molecular and organic crystals with hydrogen in our tests, none with a Hubbard U, it put 14 formation energies 0.1 eV per atom below their measured enthalpies, and made volumes 5% too small, on average. Its competing phases and elements may have used any of our builds. Put on one zero, their energies agreed within 0.13 meV per atom in nine of ten, but about one magnetic run in fifty ended in another state."}, "notes": ["The hull is built from a list of measured and predicted phases of these elements, in the same method. Most of those were relaxed by a learned potential and then loosely by DFT, which in a few left the potential's cell as it was.", "In our tests the cohesive energies of 22 transition metals missed by 0.4 eV per atom on average, and a compound carries its elements' errors in proportion.", "The formation energy leaves out zero-point energy, which matters with so much hydrogen.", "The cohesive energy is relative to free atoms, and not to free molecules.", "An organic compound can lie far above the hull and still keep, since its bonds change only over high barriers.", "The groups are judged by their atoms' distances, and leave out bonds to metals.", "A label such as H1 counts that element's sites, in the structure's order.", "Our list of phases has no other structure of this formula, so none was compared."], "caution": "Some of these results are doubtful; see the notes after them.", "values": {"formation_energy_eV_per_atom": -0.04, "energy_above_hull_meV_per_atom": 263, "cohesive_energy_eV_per_atom": 5.18, "band_gap_eV": 1.95, "gap_is_direct": true, "least_direct_gap_eV": 1.95, "density_g_per_cm3": 1.78, "volume_Å3_per_atom": 10.14, "magnetic_order": "none", "covalent_groups_of_non_metals_per_formula_unit": {"C5H5": 1, "C12H7Cl2O": 1}, "dimensions_of_bonding": 0, "is_polar": false, "nearest_neighbours_Å": {"H–C": 1.08, "C–O": 1.23, "C–C": 1.38, "C–Cl": 1.72, "Fe–C": 2.02}, "neighbours": {"Fe": "10 C (1 at 2.02, 3 at 2.03 and 6 at 2.04 Å)", "H1, H2, H3, H4, H5, H6, H7, H8, H9, H10, H11 and H12": "1 C at 1.08 Å", "C1, C2, C4, C6, C8, C10, C12, C13 and C14": "1 H at 1.08 Å, 2 C at 1.42 to 1.44 Å (C–C–C 108 to 109°) and 1 Fe at 2.02 to 2.04 Å", "C3": "1 O at 1.23 Å and 2 C at 1.47 and 1.49 Å", "C5": "3 C (2 at 1.44 and 1 at 1.47 Å) and 1 Fe at 2.03 Å", "C7, C15 and C16": "1 H at 1.08 Å and 2 C at 1.38 to 1.40 Å (C–C–C 120 to 121°)", "C9": "3 C (2 at 1.40 and 1 at 1.49 Å)", "C11 and C17": "2 C at 1.38 to 1.40 Å (120° apart) and 1 Cl at 1.72 Å", "O": "1 C at 1.23 Å", "Cl1 and Cl2": "1 C at 1.72 Å"}, "lowest_mixture_of_other_formulas": [{"formula": "C", "share_of_atoms": 0.439}, {"formula": "CH4", "space_group": "I-43m", "share_of_atoms": 0.379, "formation_energy_eV_per_atom": -0.258, "structure_is_from": "the Materials Project"}, {"formula": "FeCl2·2H2O", "space_group": "C2/m", "share_of_atoms": 0.136, "formation_energy_eV_per_atom": -1.12, "structure_is_from": "the Materials Project"}, {"formula": "FeCl2", "space_group": "R-3m", "share_of_atoms": 0.045, "formation_energy_eV_per_atom": -1.148, "structure_is_from": "the Materials Project"}], "energy_above_that_mixture_meV_per_atom": 263}, "structure": {"cell": {"a": 6.148, "b": 9.883, "c": 11.734, "alpha": 77.21, "beta": 76.58, "gamma": 78.95}, "sites": [["Fe", "2i", 0.1651, 0.2712, 0.2287], ["H", "2i", 0.0144, 0.4362, 0.4065], ["H", "2i", 0.0058, 0.1311, 0.8112], ["H", "2i", 0.0529, 0.8862, 0.5601], ["H", "2i", 0.1642, 0.4893, 0.7921], ["H", "2i", 0.176, 0.4731, 0.0197], ["H", "2i", 0.2533, 0.8185, 0.751], ["H", "2i", 0.2961, 0.6809, 0.2029], ["H", "2i", 0.394, 0.0397, 0.3619], ["H", "2i", 0.4592, 0.3527, 0.3421], ["H", "2i", 0.4733, 0.0644, 0.1245], ["H", "2i", 0.4571, 0.2491, 0.9892], ["H", "2i", 0.4389, 0.6256, 0.8976], ["C", "2i", 0.0121, 0.4749, 0.2112], ["C", "2i", 0.0307, 0.1099, 0.3487], ["C", "2i", 0.0382, 0.1601, 0.025], ["C", "2i", 0.0756, 0.8528, 0.7512], ["C", "2i", 0.0953, 0.1316, 0.1436], ["C", "2i", 0.1059, 0.4351, 0.3163], ["C", "2i", 0.1587, 0.172, 0.808], ["C", "2i", 0.192, 0.4561, 0.1118], ["C", "2i", 0.2111, 0.1876, 0.9137], ["C", "2i", 0.267, 0.0707, 0.3072], ["C", "2i", 0.3005, 0.2097, 0.6999], ["C", "2i", 0.3094, 0.0852, 0.1809], ["C", "2i", 0.3429, 0.3909, 0.2819], ["C", "2i", 0.3964, 0.4037, 0.1553], ["C", "2i", 0.4109, 0.2376, 0.909], ["C", "2i", 0.4483, 0.7225, 0.1995], ["C", "2i", 0.495, 0.266, 0.6956], ["O", "2i", 0.1589, 0.8371, 0.9829], ["Cl", "2i", 0.2367, 0.188, 0.5701], ["Cl", "2i", 0.3348, 0.6791, 0.4393]], "relaxed_in": "r²SCAN+rVV10", "before_relaxation": {"source": "a measured one from the Crystallography Open Database", "space_group": "P-1", "cell": {"a": 6.197, "b": 10.072, "c": 11.816, "alpha": 78.1, "beta": 76.45, "gamma": 78.9}, "sites": [["Fe", "2i", 0.1664, 0.2718, 0.2281], ["H", "2i", 0.0269, 0.4328, 0.3963], ["H", "2i", 0.031, 0.1362, 0.8112], ["H", "2i", 0.0332, 0.8891, 0.5776], ["H", "2i", 0.1371, 0.4956, 0.7858], ["H", "2i", 0.1765, 0.4748, 0.0376], ["H", "2i", 0.2222, 0.8245, 0.7502], ["H", "2i", 0.3223, 0.6873, 0.2056], ["H", "2i", 0.3794, 0.0432, 0.3469], ["H", "2i", 0.4409, 0.359, 0.3343], ["H", "2i", 0.4493, 0.0722, 0.126], ["H", "2i", 0.4487, 0.2488, 0.9759], ["H", "2i", 0.4651, 0.6143, 0.8879], ["C", "2i", 0.0134, 0.4726, 0.2162], ["C", "2i", 0.0372, 0.1107, 0.3437], ["C", "2i", 0.041, 0.1635, 0.0239], ["C", "2i", 0.0691, 0.8524, 0.7539], ["C", "2i", 0.0982, 0.1351, 0.14], ["C", "2i", 0.1061, 0.4322, 0.3191], ["C", "2i", 0.1601, 0.1721, 0.8082], ["C", "2i", 0.1907, 0.456, 0.1162], ["C", "2i", 0.2113, 0.1901, 0.9115], ["C", "2i", 0.2709, 0.0731, 0.3008], ["C", "2i", 0.3004, 0.2075, 0.7005], ["C", "2i", 0.3104, 0.0889, 0.1759], ["C", "2i", 0.3397, 0.3906, 0.2841], ["C", "2i", 0.3929, 0.4055, 0.1583], ["C", "2i", 0.4096, 0.2404, 0.9066], ["C", "2i", 0.4526, 0.7223, 0.202], ["C", "2i", 0.4915, 0.2629, 0.6961], ["O", "2i", 0.1551, 0.8333, 0.9841], ["Cl", "2i", 0.2361, 0.1833, 0.5729], ["Cl", "2i", 0.3393, 0.6855, 0.4385]]}}, "measured": ["Measured at 150 K: a = 6.197 Å, b = 10.072 Å, c = 11.816 Å, α = 78.10°, β = 76.45° and γ = 78.90° (Erben et al., Acta Crystallographica E, 2007; COD 2216250). The relaxed volume is 3.5% smaller. In the measured cell, the relaxed fractional coordinates put every atom but H within 0.08 Å of its measured place, and every H within 0.22 Å. A measured place of H is often rough, above all where it was found with X-rays, which hardly see H and put it too near the atom that it is bonded to."], "notes_on_the_results": {"notes": ["DFT reaches this structure both by itself and after a learned potential has taken the relaxation's first steps. No distortion of lower symmetry was looked for, except any that an order of spins or orbitals brings, so the crystal may be unstable against one.", "The strongest bonds, judged by their lengths, form separate FeH₁₂C₁₇OCl₂ groups, and the shortest contact between those is H–H at 2.26 Å. Between atoms other than H it is C–O at 3.09 Å.", "The formation energy is relative to ferromagnetic bcc Fe, H₂ molecules, graphite, O₂ molecules and Cl₂ molecules.", "No moments survive from a start with parallel spins.", "The band gap is direct, at Γ. The valence bands are as high at the zone-boundary point k = (0, 0.5, 0.5), to within 0.01 eV. Here k is in the reciprocal axes of the conventional cell.", "In our tests on crystals of molecules, so narrow a gap in r²SCAN+rVV10 was typically 40 to 50% narrower than HSE06's."]}, "run_times": {"relaxation_and_ground_state": ["The learned potential PET-OMat, first guess at the structure, which DFT may not use (66 atoms): 31 s on 4 vCPUs (Intel Xeon).", "r²SCAN+rVV10 single point, 2 runs (66 atoms, spin-polarised): 23 s (12 k-points) and 23 s (16 k-points) on 16 vCPUs (Intel Xeon).", "r²SCAN+rVV10 relaxation, 4 runs (66 atoms): from 25 s (16 k-points, 2 steps) to 1.7 min (12 k-points, 13 steps) on 16 vCPUs (Intel Xeon), summing to 4.1 min.", "r²SCAN+rVV10 single point with band energies, 2 runs (66 atoms, 16 k-points): 13 s (bands at 14 k-points) and 35 s (bands at 88 k-points) on 16 vCPUs (Intel Xeon).", "Together these used 93 vCPU-minutes."]}}